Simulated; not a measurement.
{"formula": "BaAt2", "space_group": "P-62m", "property": "electric field gradients and quadrupole couplings", "method": {"name": "r²SCAN+rVV10", "program": "dft", "known_error": "In our tests on 74 crystals, 83 quadrupole couplings of various elements lay typically 10% from the measured ones, and within 25% four times in five, though small ones can be far off."}, "notes": ["The gradients are for atoms at rest. Vzz is the tensor's principal value of largest size. A coupling is the size of eQVzz/h, for the isotope's tabulated quadrupole moment Q (Stone, IAEA, INDC(NDS)-0833, 2021). A site's number counts its element's sites in the structure's order.", "Spin–orbit coupling is left out, which can move the gradients at and beside At. In our tests it moved some heavy elements' by next to nothing, and Bi's in Bi₂Se₃ by over half.", "We haven't compared a gradient at At1 and At2 with measurement, so the known error doesn't cover it.", "The remaining notes are on the crystal's structure and ground state.", "Nearly all the compounds of At from which the hull is built are copies of like elements' compounds, so a missing competing phase is likelier than usual.", "Spin–orbit coupling, left out unless a result names it, is strong in At. In our r²SCAN tests it raised four astatides' formation energies by 0.2 eV per At atom, lowered KAtF₄'s by as much, and narrowed the astatides' gaps by up to 0.9 eV.", "The gap in r²SCAN+rVV10 is typically 20 to 30% too narrow, by our tests.", "With spin–orbit coupling a gap in r²SCAN+rVV10 is usually too narrow, so it needn't be nearer the real one than the gap without."], "caution": "Some of these results are doubtful; see the notes after them.", "structure": {"cell": {"a": 9.411, "c": 5.252}, "sites": [["Ba", "1a", 0, 0, 0], ["Ba", "2d", "1/3", "2/3", 0.5], ["At", "3f", 0.4063, 0, 0], ["At", "3g", 0.7427, 0, 0.5]], "relaxed_in": "r²SCAN+rVV10", "starting_structure": "a guess, made by putting other elements into another crystal's structure, with its cell estimated from like compounds, by learned potentials and a fit to DFT's volumes"}, "values": {"sites": {"Ba1": {"Vzz_1e21_V_per_m2": -3.5, "asymmetry": 0.0, "Vzz_axis": "along c", "isotope": "137Ba", "quadrupole_coupling_size_MHz": 20.0, "highest_NQR_line_MHz": 9.98}, "Ba2": {"Vzz_1e21_V_per_m2": 5.67, "asymmetry": 0.0, "Vzz_axis": "along c", "isotope": "137Ba", "quadrupole_coupling_size_MHz": 32.4, "highest_NQR_line_MHz": 16.2}, "At1": {"Vzz_1e21_V_per_m2": -23.6, "asymmetry": 0.9}, "At2": {"Vzz_1e21_V_per_m2": 7.59, "asymmetry": 0.82}}}, "ground_state": {"method": "r²SCAN+rVV10", "program": "dft", "energy_above_hull_meV_per_atom": 0, "magnetic_order": "none"}, "notes_on_the_results": {"notes": ["Where the asymmetry is near 1, Vzz's sign and axis say little."]}, "run_times": {"this_property": ["r²SCAN+rVV10 single point with electric field gradients (9 atoms, 112 k-points): 30 s on 4 vCPUs (Intel Xeon)."]}}